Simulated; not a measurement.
{"step": "SiClF* → SiCl* + F*", "face": "CsCl-type RuSi(110)", "about": "Part of a network of reactions for the thermal atomic layer deposition of RuSi on itself. The slab was cut from the crystal at rev-vdW-DF2's lattice (a = 2.931 Å), and is 6.3 Å thick, with its lowest 50% of atoms held and Ru and Si outermost. In rev-vdW-DF2 it had the lowest surface energy of 8 endings of 5 low-index faces that aren't polar, each in its smallest cell, at chemical potentials midway between those of the film's equilibria with its two neighbouring solids. In rev-vdW-DF2's tests of this slab with Cl, CO and an adatom, a finer k-mesh than the energies' moved an energy of adsorption by up to 0.03 eV (1.5%), a wider cell (where the site was the same) by 0.02 eV (1.1%), and more held layers by 0.04 eV (2.2%), where the percentages are of those energies' mean size. The film is taken to be this form of the crystal, though it may grow in another, or be amorphous.", "method": "Plane-wave PAW DFT in our DFT code. rev-vdW-DF2 made the structures and vibrations, from starts that learned potentials proposed, and r²SCAN+rVV10, optB88-vdW and RPBE are single points on those structures. optB88-vdW is close kin to rev-vdW-DF2, so their agreement shows little, and RPBE has no dispersion, so it binds large fragments too weakly. A star marks what is adsorbed. Each fragment is alone in its cell on a clean face, where a film that grows is crowded and rough. Energies are electronic, with no zero-point energy unless they say so. The slab is Ru32Si32, with its lowest 32 atoms held, in a cell of 0.97 nm² by 22.5 Å, with a dipole correction. Its k-mesh is 2×2 shifted for structures and 3×3 for energies, which are extrapolated from a Gaussian smearing of 0.2 eV. Each energy had a search for lower electronic states. rev-vdW-DF2's also tested for a magnet, and the other methods have spin only where it found one. Wavenumbers are with the slab held still, so by the reduced mass the stretch of a bond to one of its atoms is too low, by up to about half where that atom is much the lighter. Reactants and products are each at their lowest found, and apart, from runs that aren't among those timed here. Atoms count as bonded within 1.22 times the sum of their covalent radii plus 0.1 Å, and hollows of different stacking aren't told apart.", "search": "The learned potential PET-MAD began 18 scans and 40 guesses with the bonds half made, and refined the lowest, which it also tried at 24 other places. Another learned potential climbed from 32 copies of the lowest tops. DFT tried 1 of the lowest paths, and a lower one may exist. Moves between sites and conformers are taken to be faster than the step. One calculator jumped between all these structures, which is the likely cause of any warning on its trajectory's energy.", "known_errors": ["Against 15 barriers of small molecules on Ru, Rh, Ir and NiAl, derived from measurements (three are those of functionals that match molecular beams, one of them RPBE), the mean absolute error was 0.41 eV (46% of the mean size) in rev-vdW-DF2, 0.50 (55%) in r²SCAN+rVV10, 0.35 (39%) in optB88-vdW and 0.16 (18%) in RPBE. On average rev-vdW-DF2 put the 7 from the gas 0.56 eV (77%) too low, the 5 splittings on the surface 0.29 eV (31%) too low and the 3 recombinations 0.28 eV (22%) too high. In rev-vdW-DF2, 29 differences between them of over 0.2 eV (0.87 on average) were 58% off, and 86% had the right sign. So rev-vdW-DF2 missed our pass mark (0.2 eV and 25%, with differences under 50% off and 85% right in sign). RPBE met it. Trends between faces are barely tested. No measured case had a halogen, a precursor or a large ligand, or was on Mo or a silicide.", "A random 162 steps were searched again on PET-MAD alone, about three times as hard and from another seed. In rev-vdW-DF2 its top was over 0.1 eV lower (about 14% of a typical barrier) in 24, and that much higher in 11. Only 10 of the lower ones were converged saddles that lead to the products, and those were at most 0.5 eV lower.", "As a test of the program alone, VASP made r²SCAN+rVV10 single points on the same structures for 1099 steps of smaller fragments without spin. Its barriers differed from our DFT code's by a mean 0.004 eV (0.6% of their mean size), and by at most 0.03."], "outcome": "The top is a saddle that was converged on DFT's forces, with a negative curvature along its mode. DFT relaxations from its two sides gave the structures before and after it. Those could stop at 0.05 eV/Å, so either may be a shelf and no true minimum.", "top_above_the_reactants_eV": {"rev-vdW-DF2": 0.76, "r²SCAN+rVV10": 0.86, "optB88-vdW": 0.7, "RPBE": 0.76, "range": "0.16 eV, 21% of their mean size (0.16 eV without RPBE)"}, "reaction_energy_eV": {"rev-vdW-DF2": 0.7, "r²SCAN+rVV10": 0.76, "optB88-vdW": 0.62, "RPBE": 0.62, "range": "0.14 eV, 21% of their mean size (0.14 eV without RPBE)", "signs": "agree"}, "rates": {"about": "By transition-state theory, at kT/h over the highest in free energy of the top and the two sides, with no tunnelling, diffusion or count of equivalent paths. Where two fragments meet, a constant is per site, and is to be multiplied by both coverages. The adsorbate's atoms vibrate harmonically on a rigid slab, with imaginary modes and those under 50 cm⁻¹ raised to that, which understates the entropy of what is loosely bound.", "°C": [200, 300, 400], "forward": {"rev-vdW-DF2_zero_point_change_to_the_top_eV": -0.02, "rev-vdW-DF2_prefactor_over_the_top_at_300_°C_per_s": "2.5e+12", "log10_rate_constant_per_s": {"rev-vdW-DF2": [4.5, 5.9, 6.8], "r²SCAN+rVV10": [3.5, 5.1, 6.2], "optB88-vdW": [5.1, 6.4, 7.3], "RPBE": [4.5, 5.9, 6.9], "range": [1.6, 1.3, 1.1], "range_without_RPBE": [1.6, 1.3, 1.1]}}, "backward": {"rev-vdW-DF2_zero_point_change_to_the_top_eV": -0.01, "rev-vdW-DF2_prefactor_over_the_top_at_300_°C_per_s": "2.0e+12", "log10_rate_constant_per_s": {"rev-vdW-DF2": [11.7, 11.8, 11.9], "r²SCAN+rVV10": [11.4, 11.6, 11.7], "optB88-vdW": [11.5, 11.7, 11.8], "RPBE": [10.8, 11.1, 11.3], "range": [0.9, 0.7, 0.6], "range_without_RPBE": [0.3, 0.2, 0.2]}}}, "in_rev-vdW-DF2": {"apart": {"SiClF*": "Si to 2 Ru and 2 Si", "F*": "F to 1 Si", "SiCl*": "Si to 2 Ru and 2 Si"}, "along_the_path": {"before": {"eV_against_the_top_on_the_structures_mesh": -0.8, "parting_F1–Si2_Å": 1.62, "bonded": "Si to 2 Ru and 2 Si"}, "top": {"eV_against_the_top_on_the_structures_mesh": 0.0, "parting_F1–Si2_Å": 2.39, "bonded": "F to 1 Si; Si to 2 Ru and 2 Si"}, "after": {"eV_against_the_top_on_the_structures_mesh": -0.01, "parting_F1–Si2_Å": 2.64, "bonded": "F to 1 Si; Si to 2 Ru and 2 Si"}}, "at_the_top": {"bonds_to_the_slab_Å": {"F1–Si(s)": [1.7], "Si2–Ru(s)": [2.32, 2.32], "Si2–Si(s)": [2.68, 2.72]}, "own_bonds_Å": {"Si2–Cl3": 2.05}, "bader_charge_e": -0.35, "bader_charges_e": {"F1": -0.88, "Si2": 1.23, "Cl3": -0.7}, "work_function_eV": {"clean": 5.14, "with_it": 5.28}, "d_band_centre_of_the_bonded_atoms_when_clean_eV": -1.33, "largest_move_of_a_slab_atom_Å": 0.55, "wavenumbers_cm-1": "47i 60 62 141 174 217 249 507 598", "structure_Å": "F1 0.00 0.00 2.23; Si2 -1.91 1.35 1.73; Cl3 -2.33 1.65 3.72; Si(s) 0.09 -0.06 0.53; Si(s) -3.52 2.49 -0.09; Ru(s) -0.86 2.38 -0.06; Ru(s) -2.53 0.02 -0.06"}}, "run_times": ["a search for a fragment's poses with the learned potential PET-MAD (67 atoms): 550 s on 16 vCPUs (Intel Xeon).", "a search for a step's saddles with the learned potential PET-MAD (67 atoms): 435 s on 16 vCPUs (AMD EPYC).", "rev-vdW-DF2 search for a saddle and its ends in our DFT code, with the learned potential PET-MAD choosing the steps (67 atoms): 609 s on 16 vCPUs (Intel Xeon).", "rev-vdW-DF2 relaxation of a slab in our DFT code (64 atoms): 22 s on 16 vCPUs (AMD EPYC).", "rev-vdW-DF2 single point on a slab in our DFT code, with a search for lower electronic states, 3 runs (64 to 67 atoms): 13 to 264 s each on 16 vCPUs (AMD EPYC, Intel Xeon).", "r²SCAN+rVV10 single point on a slab in our DFT code, with a search for lower electronic states, 2 runs (64 to 67 atoms): 57 to 149 s each on 16 vCPUs (AMD EPYC, Intel Xeon).", "optB88-vdW single point on a slab in our DFT code, with a search for lower electronic states, 2 runs (64 to 67 atoms): 25 to 42 s each on 16 vCPUs (AMD EPYC, Intel Xeon).", "RPBE single point on a slab in our DFT code, with a search for lower electronic states, 2 runs (64 to 67 atoms): 15 to 19 s each on 16 vCPUs (AMD EPYC).", "searches for saddles and their ends with a learned potential, and not DFT (67 atoms): 6 s on one shared H100.", "rev-vdW-DF2 force constants of an adsorbate by finite differences in our DFT code (67 atoms): 164 s on 16 vCPUs (AMD EPYC)."]}